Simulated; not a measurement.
{"formula": "EuZnGeS4", "space_group": "Fddd", "property": "a calculation that gave no result", "of": "relaxed structure and ground state", "method": {"name": "vdW-DF2", "program": "VASP 6.6.1", "in_general": "The crystal is relaxed with density functional theory in VASP, a plane-wave PAW code, using vdW-DF2, a nonlocal van der Waals functional, with spin. DFT starts from a learned potential's guess (PET-MAD or PET-OMat) where that lies near the starting structure, and from the starting structure too where the guess goes far. A few collinear magnetic orders are tried wherever a moment survives, and the relaxation keeps the starting symmetry unless such an order lowers it. All this is at 0 K, for perfectly ordered crystals, without zero-point energy, spin–orbit coupling or a Hubbard U. VASP gives the energies, forces and stresses, and our own optimiser moves the atoms and the cell, with the stress corrected for the finite cutoff.", "caveats": ["Its measured Zn–S and Ge–S bonds are about equally long, so Zn and Ge are probably mixed in the real crystal. Here they are ordered."]}, "notes": ["Its times may leave out other runs that it had begun."], "structure": {"relaxed_in": null, "starting_structure": "a measured one from the Crystallography Open Database", "before_relaxation": {"space_group": "Fddd", "origin_choice": 2, "cell": {"a": 12.234, "b": 20.398, "c": 20.682}, "sites": [["Eu", "8a", 0.125, 0.125, 0.125], ["Eu", "8b", 0.125, 0.125, 0.625], ["Eu", "16g", 0.125, 0.125, 0.3732], ["Zn", "32h", 0.0862, 0.3041, 0.2498], ["Ge", "32h", 0.1241, 0.2625, 0.7505], ["S", "32h", 0.0007, 0, 0.9167], ["S", "32h", 0.0013, 0.2503, 0.667], ["S", "32h", 0.0044, 0.345, 0.4991], ["S", "32h", 0.0149, 0.0794, 0.7512]]}}, "notes_on_the_results": {"notes": ["It was stopped before it finished."]}, "run_times": {"this_calculation": ["The learned potential PET-OMat, first guess at the structure, which DFT may not use (56 atoms): 8 s on 4 vCPUs (Intel Xeon).", "VASP, vdW-DF2 single point, 2 runs (56 atoms, 4 k-points, spin-polarised, light settings): 3.9 to 5.5 h each on 32 vCPUs (AMD EPYC).", "The learned potential PET-OMat, finite-difference Hessian to precondition DFT's relaxation, 2 runs (56 atoms): 12 to 16 s each on 4 vCPUs.", "VASP, vdW-DF2 relaxation, unfinished, 2 runs (56 atoms, spin-polarised): 5.0 h (2×2×2 k-mesh) and 5.0 h (16 k-points) on 32 vCPUs (AMD EPYC).", "Together these used 620 vCPU-hours."]}}